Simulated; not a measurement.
{"formula": "Am3Bi", "space_group": "P6_3/mmc", "property": "magnetic ground state among collinear orders", "method": {"name": "r²SCAN+rVV10", "program": "dft", "known_error": "On compounds of Ce, Yb and the actinides in our tests, it told rightly whether a magnet has a net moment or is an antiferromagnet in 29 of 41, and gave moments to 30 of 43 that have no magnetic order."}, "notes": ["The moments are spins alone, and a site's is that within a sphere whose radius is about 0.4 of its atom's shortest bond.", "The values with spin–orbit coupling rest on a further run, with no atom moved and the spins started along c. All the others leave it out.", "The polarisation is averaged over about 0.1 eV.", "Nearly all the compounds of Am from which the hull is built are copies of like elements' compounds, so a missing competing phase is likelier than usual.", "A partly filled 5f shell has several states in r²SCAN, and a calculation can end in one that is up to 0.1 eV per atom above the lowest, with another gap and another ranking of the magnetic orders. In our tests, r²SCAN's volumes for metals with moments on americium ran from 4 to 15% too large. In our tests against measurement, r²SCAN bound trivalent americium too weakly, by about 0.8 eV for each Am atom, and tetravalent by 0.4. So it can make americium divalent where it really isn't.", "The moments on americium are the spins alone, without the orbital moment. In trivalent americium, the usual kind, the orbital moment cancels the spin, so americium may really have no moment.", "DFT can miss strong correlation in the 5f bands of americium, so the real states at the Fermi level may be quite different.", "r²SCAN+rVV10 can give a metal moments that are too large, or that the real one lacks, and can choose the wrong order."], "caution": "Some of these results are doubtful; see the notes after them.", "values": {"magnetic_order": "ferromagnetic", "kind_of_order_is_decided_in_this_method": true, "net_moment_μB_per_formula_unit": 22.26, "magnetisation_T": 2.15, "site_moments_μB": {"Am": 6.9, "Bi": -0.18}, "spin_polarisation_at_fermi_level_percent": 72, "with_spin_orbit": {"sizes_of_spin_moments_μB": {"Am": 6.72, "Bi": 0.17}, "net_spin_moment_μB_per_formula_unit": 21.88}, "without_it_on_the_same_k_points": {"sizes_of_spin_moments_μB": {"Am": 6.91, "Bi": 0.18}, "net_spin_moment_μB_per_formula_unit": 22.29}, "list_of_orders": [{"order": "parallel spins", "energy_meV_per_magnetic_atom": 0}, {"order": "spins opposed in none of the Am–Am pairs at 3.40 Å, 1/3 at 3.52 Å and 1/3 at 4.89 Å", "energy_meV_per_magnetic_atom": 35}, {"order": "spins opposed in none of the Am–Am pairs at 3.40 Å, half at 3.52 Å and half at 4.89 Å", "energy_meV_per_magnetic_atom": 48}, {"order": "spins opposed in 2/3 of the Am–Am pairs at 3.40 Å, none at 3.52 Å and 2/3 at 4.89 Å", "energy_meV_per_magnetic_atom": 56}]}, "structure": {"cell": {"a": 7.004, "c": 5.684}, "sites": [["Am", "6h", 0.8283, 0.6566, 0.25], ["Bi", "2c", "1/3", "2/3", 0.25]], "relaxed_in": "r²SCAN+rVV10", "starting_structure": "a guess, made by putting other elements into another crystal's structure, with its cell estimated from like compounds, by learned potentials and a fit to DFT's volumes"}, "ground_state": {"method": "r²SCAN+rVV10", "program": "dft", "energy_above_hull_meV_per_atom": 2}, "notes_on_the_results": {"notes": ["By their coarse meshes of k-points, the list's energies can be several meV off.", "This is the lowest state found from nine collinear starts. The list's distances and energies, per Am, are from rougher runs with fewer k-points, on the structure relaxed from parallel spins. With the two compared states relaxed and with the full k-points, the best other state lies 28 meV per Am higher. The list leaves out further states, from +89 up.", "Spin–orbit coupling takes the ground state's density of states at the Fermi level from 0.91 to 1.28 per eV per atom. So large a change may come from a sharp peak, and is then unreliable."]}}